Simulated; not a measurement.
{"formula": "Mn2RhPt5", "space_group": "Pbam", "property": "a calculation that gave no result", "of": {"calculation": "magnetocrystalline anisotropy", "settings": {"functional": "r2SCAN", "self-consistent": false}}, "method": {"name": "magnetocrystalline anisotropy, for the crystal as relaxed in r²SCAN", "program": "dft"}, "notes": ["The remaining notes are on the crystal's structure and ground state.", "A non-collinear magnetic order, of which none was calculated, may be lower.", "r²SCAN can give a metal moments that are too large, or that the real one lacks, and can choose the wrong order."], "caution": "The crystal's structure or ground state is in some doubt; see the notes after the results.", "structure": {"cell": {"a": 5.506, "b": 11.014, "c": 3.888}, "sites": [["Mn", "4g", 0.2484, 0.1246, 0], ["Rh", "2b", 0, 0, 0.5], ["Pt", "2d", 0, 0.5, 0.5], ["Pt", "4g", 0.2485, 0.8771, 0], ["Pt", "4h", 0, 0.7516, 0.5]], "relaxed_in": "r²SCAN", "starting_structure": "a calculated one from the Alexandria database"}, "ground_state": {"method": "r²SCAN", "program": "dft", "energy_above_hull_meV_per_atom": 10, "magnetic_order": "ferromagnetic", "kind_of_order_is_decided_in_this_method": false}, "notes_on_the_results": {"notes": ["The anisotropy is not settled, since spin–orbit coupling cants the spins or mixes the levels too strongly for second variation to hold. Second variation gives K = 1.32 MJ/m³, which isn't given as a value. Spin–orbit coupling is added to the collinear state by second variation. In r²SCAN the spin moments within atomic spheres are Mn 4.02, Rh 0.16, Pt1 0.14, Pt2 0.14, Pt3 0.15 μB. The net spin moment gives μ₀M = 0.87 T. The finest k-mesh has 5,832 points, with 134 empty bands and a smearing of 0.1 eV.", "The remaining notes are on the crystal's structure and ground state.", "The magnetic order is undecided, since the lowest states are too close to rank with confidence."]}, "run_times": {"this_calculation": ["r²SCAN single point with force-theorem magnetic anisotropy, 3 runs (16 atoms, 216 k-points, spin-polarised): from 80 s to 19 min (5,832-point k-mesh for the non-self-consistent bands) on 16 vCPUs, summing to 26 min.", "pymatgen, Ewald sums of magnetic dipoles: 1 s on 4 vCPUs (AMD EPYC).", "Together these used 7.0 vCPU-hours."]}}